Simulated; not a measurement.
{"formula": "C4H4ClN3", "space_group": "P2_1/c", "property": "spin–orbit splittings at the band edges", "method": {"name": "r²SCAN with spin–orbit coupling", "program": "dft", "known_error": "In our tests on 11 semiconductors with no atom heavier than tellurium, r²SCAN's split-off energies were typically 5% under the measured ones (in Carrier and Wei, arXiv:cond-mat/0403409), while its gaps are usually too narrow, and its spin splittings have had only one test against measurement (Sakano et al., arXiv:1205.3005)."}, "notes": ["The bands, and so the gap, were made self-consistent with spin–orbit coupling, with no atom moved.", "The crystal has an inversion, which with time reversal keeps every level twofold, so no band's spins are split.", "Coordinates of k are in the reciprocal axes of the conventional cell.", "The remaining notes are on the crystal's structure and ground state.", "In a crystal of molecules, the gap in r²SCAN+rVV10 was typically 35 to 45% narrower than by G₀W₀ in our tests."], "caution": "The crystal's structure or ground state is in some doubt; see the notes after the results.", "structure": {"cell": {"a": 3.675, "b": 11.541, "c": 12.757, "beta": 99.75}, "sites": [["C", "4e", 0.0359, 0.1848, 0.1081], ["C", "4e", 0.0694, 0.2202, 0.008], ["C", "4e", 0.2332, 0.1702, 0.4975], ["C", "4e", 0.2966, 0.1511, 0.6766], ["H", "4e", -0.0273, 0.1679, 0.9385], ["H", "4e", 0.0872, 0.6019, 0.3783], ["H", "4e", 0.2172, 0.1734, 0.3361], ["H", "4e", 0.4108, 0.0482, 0.4044], ["N", "4e", 0.1505, 0.251, 0.6967], ["N", "4e", 0.284, 0.1269, 0.4049], ["N", "4e", 0.3472, 0.1056, 0.5861], ["Cl", "4e", 0.4519, 0.0641, 0.788]], "relaxed_in": "r²SCAN+rVV10", "starting_structure": "a measured one from the Crystallography Open Database"}, "values": {"r²SCAN_gap_without_the_coupling_eV": 3.77, "r²SCAN_gap_with_the_coupling_eV": 3.77, "valence_top_at": "near k = (0.08, 0, 0)", "conduction_bottom_at": "zone-boundary point k = (0.5, 0.5, 0)", "valence_spin_splitting_meV": 0, "valence_spin_splitting_coefficient_α_eV_Å": 0, "conduction_spin_splitting_meV": 0, "conduction_spin_splitting_coefficient_α_eV_Å": 0}, "ground_state": {"method": "r²SCAN+rVV10", "program": "dft", "energy_above_hull_meV_per_atom": 247, "magnetic_order": "none"}, "notes_on_the_results": {"notes": ["Without the coupling, neither edge is a threefold level that lies clear of the other bands, so no split-off energy is given.", "The remaining notes are on the crystal's structure and ground state.", "Its volume ends 6% smaller than in the measured structure from which it began. The calculation leaves out thermal and zero-point expansion.", "Learned potentials relaxed some other structures of this formula and put them higher, and DFT didn't calculate them, so one may still be lower."]}, "run_times": {"this_property": ["r²SCAN single point, 2 runs (48 atoms): 7 s (24 k-points) and 12 s (90 k-points) on 16 vCPUs.", "r²SCAN single point with band energies, 3 runs (48 atoms, 24 k-points): from 9 s (bands at 44 k-points) to 29 s (bands at 75 k-points) on 16 vCPUs, summing to 47 s.", "r²SCAN+SOC single point with band energies (48 atoms, 24 k-points, with a search for the band edges over many further k-points): 29 s on 16 vCPUs (Intel Xeon).", "Together these used 25 vCPU-minutes."]}}